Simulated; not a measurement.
{"formula": "BaRuO4", "space_group": "P2_1/c", "property": "surface energy and band edges", "of": {"face": "(0 1 0)", "termination": "half a plane of O, with O at 0.92 Å, BaRuO at 1.25 Å, O at 1.75 Å, O at 2.12 Å, BaRuO at 2.62 Å, O at 2.94 Å, 2 O at 3.89 Å and O at 4.84 Å beneath it as cut"}, "method": {"name": "r²SCAN on a slab, with HSE06 for the band edges that are marked so", "program": "dft", "known_error": "Magnets with a gap are untested, and on ten faces of other crystals ionisation energies were on average 0.8 eV too low in r²SCAN and 0.4 eV off in HSE06, and up to 1.7 and 1.1 too low."}, "notes": ["The slab was started in the crystal's magnetic order, and no other was tried at the face.", "The band edges are the crystal's own, and leave out the face's states in the gap.", "The moments are sizes, for each element's outermost atoms, however deep those lie. Each is within a sphere whose radius is about 0.4 of its atom's shortest bond, so a change in that bond at the face changes the value by that alone.", "The cut leaves half of one plane on each side, and a face that ends in a whole plane can have very different values.", "The cut breaks 11.3 Ba–O (2.73 to 2.79 Å) bonds per nm², for the two new faces together.", "The slab's atoms weren't shaken in DFT, so any distortion that orders the orbitals at the face may have been missed. In our tests with a U on six faces whose ions have a choice of orbitals, shaking lowered two surface energies, by 12 and 23%.", "The slab is bare and stoichiometric. A learned potential (PET-OMat) chose its cut and starting positions, from which r²SCAN relaxed it, with its middle held. A reconstruction may have been missed.", "The remaining notes are on the crystal's structure and ground state.", "r²SCAN can choose the wrong magnetic order, or give one to a crystal that really has none."], "caution": "The crystal's structure or ground state is in some doubt; see the notes after the results.", "values": {"surface_energy_J_per_m2": 0.33, "ionisation_energy_eV": 5.21, "electron_affinity_eV": 4.02, "ionisation_energy_hse06_eV": 6.25, "electron_affinity_hse06_eV": 3.74, "gap_at_face_eV": 1.04, "filled_surface_states_above_valence_top_eV": 0.15, "tensile_surface_stress_averaged_over_directions_N_per_m": 0.6, "outer_atoms_move_out_from_slab_middle_A": {"O": -0.08}, "moment_within_spheres_of_topmost_atoms_μB": {"Ru": 0.78}, "their_moment_within_spheres_in_the_crystal_μB": {"Ru": 0.79}}, "structure": {"cell": {"a": 7.259, "b": 7.825, "c": 9.084, "beta": 126.69}, "sites": [["Ba", "4e", 0.1707, 0.1571, 0.2771], ["Ru", "4e", 0.3103, 0.6698, 0.1965], ["O", "4e", 0.1079, 0.6602, 0.6124], ["O", "4e", 0.1976, 0.5028, 0.251], ["O", "4e", 0.3222, 0.621, 0.0111], ["O", "4e", 0.4034, 0.2264, 0.1272]], "relaxed_in": "r²SCAN", "starting_structure": "a calculated one from the Alexandria database", "slab": {"atoms": 144, "thickness_A": 23.5, "surface_cell": {"a": 9.08, "b": 11.65, "gamma": 92.0}}}, "ground_state": {"method": "r²SCAN", "program": "dft", "energy_above_hull_meV_per_atom": 2, "magnetic_order": "antiferromagnetic"}, "notes_on_the_results": {"notes": ["The remaining notes are on the crystal's structure and ground state.", "Without a U, the gap in r²SCAN of a compound with moments on an open d shell can be several times too narrow.", "The ground state leaves out spin–orbit coupling, which is strong on Ru, and can change or remove the moments, and with them the order and any gap."]}, "run_times": {"this_property": ["The learned potential PET-OMat, first guess at the structure, which DFT may not use (48 atoms): 15 s on 4 vCPUs (AMD EPYC).", "The learned potential PET-OMat, screening and relaxations of candidate slabs, 4 runs: from 4.0 min (at most 96 atoms, 1 face) to 15 min (at most 200 atoms, 9 faces) on 16 vCPUs, summing to 36 min.", "r²SCAN relaxation in a fixed cell, 7 runs (spin-polarised, cell with vacuum): from 2.5 min (96 atoms, 4 k-points, 5 steps) to 8.5 min (144 atoms, 6 k-points, 5 steps) on 16 vCPUs (AMD EPYC), summing to 38 min.", "r²SCAN single point, 14 runs (spin-polarised): from 24 s (48 atoms, 20 k-points) to 7.0 min (144 atoms, 8 k-points, cell with vacuum) on 16 vCPUs (AMD EPYC), summing to 33 min.", "r²SCAN single point with band energies, 4 runs (spin-polarised): from 42 s (48 atoms, 12 k-points, bands at 1 k-point) to 14 min (144 atoms, 8 k-points, bands at 14 k-points, cell with vacuum) on 16 vCPUs, summing to 29 min.", "HSE06 single point with band energies (48 atoms, 12 k-points, bands at 2 k-points, spin-polarised): 1.8 min on 32 vCPUs (AMD EPYC).", "HSE06 single point, 3 runs (96 atoms, spin-polarised, cell with vacuum): from 53 min (2 k-points) to 6.1 h (6 k-points) on 32 vCPUs, summing to 9.9 h.", "Together these used 355 vCPU-hours.", "These runs were for 4 cuts of its faces together."]}}